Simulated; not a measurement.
{"step": "NHNH* → 2 NH*", "face": "Ni(111)", "about": "Part of a network of reactions for the thermal atomic layer deposition of Ni on itself. The slab was cut from the crystal at rev-vdW-DF2's lattice (a = 3.497 Å), and is 6.1 Å thick, with its lowest 50% of atoms held. It's a magnet in rev-vdW-DF2, with up to 0.7 μB on an atom, and the learned potentials that proposed its structures take no spin. In rev-vdW-DF2's tests of this slab with Cl, CO and an adatom, a finer k-mesh than the energies' moved an energy of adsorption by up to 0.01 eV (0.8%), a wider cell (where the site was the same) by 0.007 eV (0.4%), and more held layers by 0.01 eV (0.6%), where the percentages are of those energies' mean size. r²SCAN+rVV10 makes the clean slab a stronger magnet than rev-vdW-DF2 does (0.81 μB an atom against 0.65), and can stand apart on it: counted from CH₄ and H₂, it puts a C atom 0.48 eV higher, against at most 0.13 on the pure metals without spin.", "method": "Plane-wave PAW DFT in our DFT code. rev-vdW-DF2 made the structures and vibrations, from starts that learned potentials proposed, and r²SCAN+rVV10, optB88-vdW and RPBE are single points on those structures. optB88-vdW is close kin to rev-vdW-DF2, so their agreement shows little, and RPBE has no dispersion, so it binds large fragments too weakly. A star marks what is adsorbed. Each fragment is alone in its cell on a clean face, where a film that grows is crowded and rough. Energies are electronic, with no zero-point energy unless they say so. The slab is Ni64, with its lowest 32 atoms held, in a cell of 0.85 nm² by 22.5 Å, with a dipole correction. Its k-mesh is 2×2 shifted for structures and 3×3 shifted for energies, which are extrapolated from a Gaussian smearing of 0.2 eV. Each energy had a search for lower electronic states. rev-vdW-DF2's also tested for a magnet, and the other methods have spin only where it found one. Wavenumbers are with the slab held still, so by the reduced mass the stretch of a bond to one of its atoms is too low, by up to about half where that atom is much the lighter. Reactants and products are each at their lowest found, and apart, from runs that aren't among those timed here. Free molecules and solids were relaxed in rev-vdW-DF2 too, in cells and meshes of their own, and each method has one cutoff for them and the slab. Atoms count as bonded within 1.22 times the sum of their covalent radii plus 0.1 Å, and hollows of different stacking aren't told apart.", "search": "The learned potential PET-MAD began 18 scans and 40 guesses with the bonds half made, and refined the lowest, which it also tried at 24 other places. Another learned potential climbed from 32 copies of the lowest tops. DFT tried 2 of the lowest paths, and a lower one may exist. Moves between sites and conformers are taken to be faster than the step. One calculator jumped between all these structures, which is the likely cause of any warning on its trajectory's energy.", "known_errors": ["Against 15 barriers of small molecules on Ru, Rh, Ir and NiAl, derived from measurements (three are those of functionals that match molecular beams, one of them RPBE), the mean absolute error was 0.41 eV (46% of the mean size) in rev-vdW-DF2, 0.50 (55%) in r²SCAN+rVV10, 0.35 (39%) in optB88-vdW and 0.16 (18%) in RPBE. On average rev-vdW-DF2 put the 7 from the gas 0.56 eV (77%) too low, the 5 splittings on the surface 0.29 eV (31%) too low and the 3 recombinations 0.28 eV (22%) too high. In rev-vdW-DF2, 29 differences between them of over 0.2 eV (0.87 on average) were 58% off, and 86% had the right sign. So rev-vdW-DF2 missed our pass mark (0.2 eV and 25%, with differences under 50% off and 85% right in sign). RPBE met it. Trends between faces are barely tested. No measured case had a halogen, a precursor or a large ligand, or was on Mo or a silicide.", "A random 162 steps were searched again on PET-MAD alone, about three times as hard and from another seed. In rev-vdW-DF2 its top was over 0.1 eV lower (about 14% of a typical barrier) in 24, and that much higher in 11. Only 10 of the lower ones were converged saddles that lead to the products, and those were at most 0.5 eV lower.", "As a test of the program alone, VASP made r²SCAN+rVV10 single points on the same structures for 1099 steps of smaller fragments without spin. Its barriers differed from our DFT code's by a mean 0.004 eV (0.6% of their mean size), and by at most 0.03."], "outcome": "The top is a saddle that was converged on DFT's forces, with a negative curvature along its mode. DFT relaxations from its two sides gave the structures before and after it. Those could stop at 0.05 eV/Å, so either may be a shelf and no true minimum.", "top_above_the_reactants_eV": {"rev-vdW-DF2": 0.46, "r²SCAN+rVV10": 0.51, "optB88-vdW": 0.45, "RPBE": 0.56, "range": "0.11 eV, 22% of their mean size (0.06 eV without RPBE)"}, "top_above_the_free_molecule_eV": {"rev-vdW-DF2": -1.49, "r²SCAN+rVV10": -1.77, "optB88-vdW": -1.41, "RPBE": -0.41, "range": "1.36 eV, 107% of their mean size (0.36 eV without RPBE)", "signs": "agree"}, "reaction_energy_eV": {"rev-vdW-DF2": -1.81, "r²SCAN+rVV10": -1.72, "optB88-vdW": -1.82, "RPBE": -1.73, "range": "0.10 eV, 6% of their mean size (0.10 eV without RPBE)", "signs": "agree"}, "rates": {"about": "By transition-state theory, at kT/h over the highest in free energy of the top and the two sides, with no tunnelling, diffusion or count of equivalent paths. Where two fragments meet, a constant is per site, and is to be multiplied by both coverages. The adsorbate's atoms vibrate harmonically on a rigid slab, with imaginary modes and those under 50 cm⁻¹ raised to that, which understates the entropy of what is loosely bound.", "°C": [200, 300, 400], "forward": {"rev-vdW-DF2_zero_point_change_to_the_top_eV": -0.08, "rev-vdW-DF2_prefactor_over_the_top_at_300_°C_per_s": "9.2e+12", "log10_rate_constant_per_s": {"rev-vdW-DF2": [8.8, 9.6, 10.1], "r²SCAN+rVV10": [8.2, 9.1, 9.7], "optB88-vdW": [8.9, 9.7, 10.2], "RPBE": [7.8, 8.7, 9.4], "range": [1.1, 1.0, 0.8], "range_without_RPBE": [0.7, 0.6, 0.5]}}, "backward": {"rev-vdW-DF2_zero_point_change_to_the_top_eV": -0.02, "rev-vdW-DF2_prefactor_over_the_top_at_300_°C_per_s": "1.8e+13", "log10_rate_constant_per_s": {"rev-vdW-DF2": [-10.7, -6.4, -3.5], "r²SCAN+rVV10": [-10.4, -6.2, -3.3], "optB88-vdW": [-10.8, -6.5, -3.6], "RPBE": [-10.9, -6.7, -3.7], "range": [0.5, 0.5, 0.4], "range_without_RPBE": [0.4, 0.3, 0.3]}}, "from_the_gas": {"about": "Of an ideal gas that is trapped at every collision, and then either leaves or takes this step, on 15 sites a nm².", "collisions_per_site_and_s_at_10_Pa": [15000.0, 13000.0, 12000.0], "log10_chance_per_collision": {"rev-vdW-DF2": [0.0, 0.0, 0.0], "r²SCAN+rVV10": [0.0, 0.0, 0.0], "optB88-vdW": [0.0, 0.0, 0.0], "RPBE": [-0.3, -0.8, -1.2], "range": [0.3, 0.8, 1.2], "range_without_RPBE": [0.0, 0.0, 0.0]}}}, "in_rev-vdW-DF2": {"apart": {"NHNH*": "N to 2 Ni (×2)", "NH*": "N to 3 Ni"}, "along_the_path": {"before": {"eV_against_the_top_on_the_structures_mesh": -0.46, "parting_N1–N3_Å": 1.38, "bonded": "N to 2 Ni (×2)"}, "top": {"eV_against_the_top_on_the_structures_mesh": 0.0, "parting_N1–N3_Å": 1.72, "bonded": "N to 3 Ni (×2)"}, "after": {"eV_against_the_top_on_the_structures_mesh": -1.98, "parting_N1–N3_Å": 2.82, "bonded": "N to 3 Ni (×2)"}}, "at_the_top": {"bonds_to_the_slab_Å": {"N1–Ni(s)": [1.84, 1.88, 2.25], "N3–Ni(s)": [1.85, 1.89, 2.21]}, "own_bonds_Å": {"N1–H2": 1.03, "N1–N3": 1.72, "N3–H4": 1.03}, "bader_charge_e": -0.81, "bader_charges_e": {"N1": -0.79, "H2": 0.39, "N3": -0.8, "H4": 0.39}, "work_function_eV": {"clean": 5.33, "with_it": 4.51}, "d_band_centre_of_the_bonded_atoms_when_clean_eV": -1.46, "moment_of_the_cell_μB": {"clean": 41.45, "with_it": 40.56}, "largest_move_of_a_slab_atom_Å": 0.2, "wavenumbers_cm-1": "567i 142 385 415 481 499 605 658 964 1014 3344 3350", "structure_Å": "N1 0.00 0.00 1.31; H2 -0.33 0.11 2.28; N3 0.85 -1.50 1.31; H4 0.79 -1.83 2.28; Ni(s) -1.61 0.95 0.06; Ni(s) -0.54 -1.29 0.05; Ni(s) 0.91 1.00 0.06; Ni(s) 0.87 -3.33 0.06; Ni(s) 2.18 -1.19 0.06"}}, "notes": ["No barrier was sought between the gas and its adsorbed state."], "run_times": ["a search for a fragment's poses with the learned potential PET-MAD (68 atoms): 156 s on 16 vCPUs (AMD EPYC).", "a search for a step's saddles with the learned potential PET-MAD (68 atoms): 942 s on 16 vCPUs (Intel Xeon).", "rev-vdW-DF2 search for a saddle and its ends in our DFT code, with the learned potential PET-MAD choosing the steps (68 atoms): 630 s on 16 vCPUs (AMD EPYC).", "rev-vdW-DF2 relaxation of a slab in our DFT code (64 atoms): 78 s on 16 vCPUs (AMD EPYC).", "rev-vdW-DF2 single point on a slab in our DFT code, with a search for lower electronic states, 3 runs (64 to 68 atoms): 145 to 844 s each on 16 vCPUs (AMD EPYC, Intel Xeon).", "r²SCAN+rVV10 single point on a slab in our DFT code, with a search for lower electronic states, 2 runs (64 to 68 atoms): 412 to 550 s each on 16 vCPUs (AMD EPYC, Intel Xeon).", "optB88-vdW single point on a slab in our DFT code, with a search for lower electronic states, 2 runs (64 to 68 atoms): 158 to 555 s each on 16 vCPUs (AMD EPYC, Intel Xeon).", "RPBE single point on a slab in our DFT code, with a search for lower electronic states, 2 runs (64 to 68 atoms): 305 to 316 s each on 16 vCPUs (Intel Xeon).", "searches for saddles and their ends with a learned potential, and not DFT (68 atoms): 12 s on one shared H100.", "rev-vdW-DF2 force constants of an adsorbate by finite differences in our DFT code (68 atoms): 1,168 s on 16 vCPUs (Intel Xeon)."]}